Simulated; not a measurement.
{"formula": "Zr2Ni2InBi", "space_group": "I-42d", "property": "orbital make-up of the electronic states", "method": {"name": "r²SCAN, with Löwdin's projections of the states", "program": "our DFT code", "known_error": "In our tests on 61 crystals, our DFT code and VASP agreed within 0.05 eV on a centre and 1 point on a share nine times in ten, but another choice of orbitals often changes a share by 10 to 60% of itself, and typically moves a centre by 0.1 eV, or by 0.3 for an early metal's d and 0.7 for a metal's p."}, "notes": ["Our DFT code projects the states on free atoms' orbitals, made orthogonal by Löwdin's method, and our own script averages over energy, so counts and shares are approximate.", "A shell's centre is the mean energy of the middle 80% of its filled states, over all its element's atoms, and its marks are the means around their 10% and 90% points. Its count includes its share of the bonds, so a formally empty shell has one too.", "Energies are from the valence-band top, and states are counted down to −12 eV, or −17 for Zr 4d, In 5s, In 5p, Bi 6s and Bi 6p. A shell may have gaps between its marks, so its centre is a mean and needn't be a level. Weight in a distant band can pull a mark far out, and the centre too.", "The shares of the highest filled and the lowest empty state are means over any states that are degenerate with them. Those within 0.3 eV can differ, since a flatter band nearby can outweigh that state.", "The rest of the states lies in shells that aren't named, such as most elements' outer s, or in no orbital, as between the atoms. Most metals' empty p shells aren't projected on, so their neighbours' counts and shares take in part of that weight.", "These states are calculated without spin–orbit coupling, which would split Bi 6p and In 5p.", "The remaining notes are on the crystal's structure and ground state.", "Without spin–orbit coupling, the gap in r²SCAN of a compound of Pb, Bi or Po can be far wider than the real one, as it is in PbTe and Bi₂Te₃."], "structure": {"cell": {"a": 6.171, "c": 12.371}, "sites": [["Zr", "8c", 0, 0, 0.2443], ["Ni", "8d", 0.2502, 0.25, 0.125], ["In", "4a", 0, 0, 0], ["Bi", "4b", 0, 0, 0.5]], "relaxed_in": "r²SCAN", "starting_structure": "a calculated one from the Open Quantum Materials Database"}, "values": {"filled_shells": {"Zr 4d": {"electrons_per_atom": 3.1, "centre_eV": -1.87, "lower_mark_eV": -4.9, "upper_mark_eV": -0.3}, "Ni 3d": {"electrons_per_atom": 8.8, "centre_eV": -1.92, "lower_mark_eV": -2.9, "upper_mark_eV": -1.1}, "In 5s": {"electrons_per_atom": 1.2, "centre_eV": -5.81, "lower_mark_eV": -6.9, "upper_mark_eV": -3.0}, "In 5p": {"electrons_per_atom": 2.6, "centre_eV": -1.86, "lower_mark_eV": -4.5, "upper_mark_eV": -0.4}, "Bi 6s": {"electrons_per_atom": 1.6, "centre_eV": -11.6, "lower_mark_eV": -11.9, "upper_mark_eV": -8.7}, "Bi 6p": {"electrons_per_atom": 3.7, "centre_eV": -3.31, "lower_mark_eV": -4.9, "upper_mark_eV": -0.9}}, "shares_within_0.3_eV_of_the_valence_band_top_percent": {"Zr 4d": 63, "In 5p": 20, "Ni 3d": 8, "Bi 6p": 2, "the rest": 7}, "shares_within_0.3_eV_of_the_conduction_band_bottom_percent": {"Zr 4d": 46, "Ni 3d": 34, "In 5p": 11, "Bi 6p": 5, "the rest": 3}, "shares_of_the_highest_filled_state_percent": {"Zr 4d": 84, "In 5p": 5, "Ni 3d": 3, "Bi 6p": 1, "the rest": 7}, "shares_of_the_lowest_empty_state_percent": {"Zr 4d": 41, "Ni 3d": 40, "In 5p": 12, "Bi 6p": 4, "the rest": 2}}, "ground_state": {"method": "r²SCAN", "program": "our DFT code", "energy_above_hull_meV_per_atom": 0, "magnetic_order": "none"}, "run_times": {"this_property": ["Our DFT code, r²SCAN single point with density of states (12 atoms, 6×6×6 k-mesh, 10×10×10 k-mesh for the density of states): 41 s on 16 vCPUs (AMD EPYC)."]}}